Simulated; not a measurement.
{"formula": "TiPdAg", "space_group": "P4/nmm", "property": "relaxed structure and formation energy", "method": {"name": "r²SCAN", "program": "dft", "known_error": "On alloys and other crystals with few anions or none in our tests, it missed measured formation enthalpies by 0.05 eV per atom and volumes by 1.5% on average. Its competing phases and elements may have used any of our builds. Put on one zero, their energies agreed within 0.13 meV per atom in nine of ten, but about one magnetic run in fifty ended in another state."}, "notes": ["A learned potential took the relaxation's first steps, and DFT finished it. No distortion of lower symmetry was looked for, except any that an order of spins or orbitals brings, so the crystal may be unstable against one.", "The hull is built from a list of measured and predicted phases of these elements, in the same method. Most of those were relaxed by a learned potential and then loosely by DFT, which in a few left the potential's cell as it was.", "In our tests the cohesive energies of 22 transition metals missed by 0.4 eV per atom on average, and a compound carries its elements' errors in proportion.", "The states at the Fermi level are averaged over about 0.1 eV.", "The formation energy is relative to ω-Ti (lower in r²SCAN than its usual form), fcc Pd (ferromagnetic in r²SCAN, unlike the real metal; the moments lower that metal by about 10 meV per Pd atom) and fcc Ag.", "Our list of phases has no other structure of this formula, so none was compared."], "values": {"formation_energy_eV_per_atom": -0.346, "energy_above_hull_meV_per_atom": 24, "cohesive_energy_eV_per_atom": 4.23, "band_gap_eV": 0.0, "states_at_fermi_level_per_eV_per_atom": 0.52, "unenhanced_sommerfeld_coefficient_mJ_per_K2_per_mol_of_atoms": 1.22, "density_g_per_cm3": 8.93, "volume_Å3_per_atom": 16.25, "magnetic_order": "none", "dimensions_of_bonding": 3, "is_polar": false, "nearest_neighbours_Å": {"Ti–Pd": 2.62, "Ag–Ag": 2.81}, "neighbours": {"Ti": "5 Pd (4 at 2.62 and 1 at 3.14 Å), 8 Ti (4 at 2.84 and 4 at 3.15 Å) and 1 Ag at 3.17 Å", "Pd": "5 Ti (4 at 2.62 and 1 at 3.14 Å), 4 Ag at 2.86 Å and 4 Pd at 3.15 Å", "Ag": "8 Ag (4 at 2.81 and 4 at 3.15 Å), 4 Pd at 2.86 Å and 1 Ti at 3.17 Å"}, "lowest_mixture_of_other_formulas": [{"formula": "Ti2Pd3", "space_group": "Cmcm", "share_of_atoms": 0.417, "formation_energy_eV_per_atom": -0.616, "structure_is_from": "the Materials Project"}, {"formula": "Ag", "share_of_atoms": 0.333}, {"formula": "Ti2Pd", "space_group": "I4/mmm", "share_of_atoms": 0.25, "formation_energy_eV_per_atom": -0.453, "structure_is_from": "the Materials Project"}], "energy_above_that_mixture_meV_per_atom": 24}, "structure": {"origin_choice": 2, "cell": {"a": 3.152, "c": 9.814}, "sites": [["Ti", "2c", 0.25, 0.25, 0.0894], ["Pd", "2c", 0.25, 0.25, 0.7695], ["Ag", "2c", 0.25, 0.25, 0.4124]], "relaxed_in": "r²SCAN", "before_relaxation": {"source": "a calculated one from the Alexandria database", "space_group": "P4/nmm", "origin_choice": 2, "cell": {"a": 3.199, "c": 9.758}, "sites": [["Ti", "2c", 0.25, 0.25, 0.0898], ["Pd", "2c", 0.25, 0.25, 0.7719], ["Ag", "2c", 0.25, 0.25, 0.4115]]}}, "notes_on_the_results": {"notes": ["No lower state came from starting with parallel or opposed spins."]}, "run_times": {"relaxation_and_ground_state": ["The learned potential PET-MAD, first guess at the structure, which DFT may not use (6 atoms): 13 s on 4 vCPUs (AMD EPYC).", "r²SCAN single point, 10 runs: from 8 s (6 atoms, 384 k-points, light settings) to 37 s (12 atoms, 192 k-points, spin-polarised, light settings) on 4 vCPUs (AMD EPYC), summing to 2.5 min.", "r²SCAN single point (12 atoms, 192 k-points, spin-polarised, light settings): 10 s on 16 vCPUs (AMD EPYC).", "r²SCAN relaxation (6 atoms, 392 k-points, 5 steps): 20 s on 4 vCPUs (AMD EPYC).", "r²SCAN single point with band energies (6 atoms, 486 k-points, bands at 234 k-points): 24 s on 4 vCPUs (AMD EPYC).", "Together these used 17 vCPU-minutes."]}}